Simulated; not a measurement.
{"formula": "Hf2Ni3Pt3", "space_group": "Pmmm", "property": "relaxed structure and formation energy", "method": {"name": "r²SCAN", "program": "dft", "known_error": "On alloys and other crystals with few anions or none in our tests, it missed measured formation enthalpies by 0.05 eV per atom and volumes by 1.5% on average. Its competing phases and elements may have used any of our builds. Put on one zero, their energies agreed within 0.13 meV per atom in nine of ten, but about one magnetic run in fifty ended in another state."}, "notes": ["A learned potential took the relaxation's first steps, and DFT finished it. No distortion of lower symmetry was looked for, except any that an order of spins or orbitals brings, so the crystal may be unstable against one.", "The values with spin–orbit coupling rest on a further run, with no atom moved. All the others leave it out.", "The hull is built from a list of measured and predicted phases of these elements, in the same method. Most of those were relaxed by a learned potential and then loosely by DFT, which in a few left the potential's cell as it was.", "In our tests the cohesive energies of 22 transition metals missed by 0.4 eV per atom on average, and a compound carries its elements' errors in proportion.", "The states at the Fermi level are averaged over about 0.1 eV.", "A label such as Ni1 counts that element's sites, in the structure's order.", "The formation energy is relative to hcp Hf, ferromagnetic fcc Ni and fcc Pt.", "Our list of phases has no other structure of this formula, so none was compared."], "structure": {"cell": {"a": 3.849, "b": 3.904, "c": 7.703}, "sites": [["Hf", "2q", 0, 0, 0.244], ["Ni", "1b", 0.5, 0, 0], ["Ni", "2t", 0.5, 0.5, 0.2456], ["Pt", "1d", 0.5, 0, 0.5], ["Pt", "1e", 0, 0.5, 0], ["Pt", "1g", 0, 0.5, 0.5]], "relaxed_in": "r²SCAN", "before_relaxation": {"source": "a calculated one from the Alexandria database", "space_group": "Pmmm", "cell": {"a": 3.885, "b": 3.94, "c": 7.74}, "sites": [["Hf", "2q", 0, 0, 0.2442], ["Ni", "1b", 0.5, 0, 0], ["Ni", "2t", 0.5, 0.5, 0.2455], ["Pt", "1d", 0.5, 0, 0.5], ["Pt", "1e", 0, 0.5, 0], ["Pt", "1g", 0, 0.5, 0.5]]}}, "values": {"formation_energy_eV_per_atom": -0.842, "energy_above_hull_meV_per_atom": 13, "cohesive_energy_eV_per_atom": 6.31, "band_gap_eV": 0.0, "states_at_fermi_level_per_eV_per_atom": 0.14, "unenhanced_sommerfeld_coefficient_mJ_per_K2_per_mol_of_atoms": 0.32, "density_g_per_cm3": 16.04, "volume_Å3_per_atom": 14.47, "magnetic_order": "none", "formation_energy_with_spin_orbit_eV_per_atom": -0.836, "band_gap_with_spin_orbit_eV": 0.0, "states_at_fermi_level_with_spin_orbit_per_eV_per_atom": 0.12, "dimensions_of_bonding": 3, "is_polar": false, "nearest_neighbours_Å": {"Hf–Ni": 2.69, "Ni–Pt": 2.7, "Pt–Pt": 2.74}, "neighbours": {"Hf": "6 Ni (2 at 2.69 and 4 at 2.74 Å) and 6 Pt (2 at 2.71, 2 at 2.76 and 2 at 2.77 Å) [cuboctahedron]", "Ni1": "4 Hf at 2.69 Å, 4 Ni at 2.72 Å and 4 Pt at 2.74 Å [cuboctahedron]", "Ni2": "6 Pt (2 at 2.70, 2 at 2.75 and 2 at 2.77 Å), 2 Ni at 2.72 Å and 4 Hf at 2.74 Å [cuboctahedron]", "Pt1": "4 Pt at 2.74 Å, 4 Hf at 2.76 Å and 4 Ni at 2.77 Å [cuboctahedron]", "Pt2": "8 Ni (4 at 2.70 and 4 at 2.74 Å) and 4 Hf at 2.71 Å [cuboctahedron]", "Pt3": "4 Pt at 2.74 Å, 4 Ni at 2.75 Å and 4 Hf at 2.77 Å [cuboctahedron]"}, "shortest_distances_of_other_pairs_Å": {"Hf–Hf": 3.76}, "lowest_mixture_of_other_formulas": [{"formula": "HfNi2Pt", "space_group": "Cmcm", "share_of_atoms": 0.5, "formation_energy_eV_per_atom": -0.748, "structure_is_by_analogy": true}, {"formula": "HfNiPt2", "space_group": "P4/mmm", "share_of_atoms": 0.5, "formation_energy_eV_per_atom": -0.962, "structure_is_from": "OQMD"}], "energy_above_that_mixture_meV_per_atom": 13}, "notes_on_the_results": {"notes": ["The relaxed crystal is itself among the listed phases, one from Alexandria.", "No lower state came from starting with parallel spins.", "Its electrons could fill whole bands, but these overlap the next by at least 0.92 eV."]}, "run_times": {"relaxation_and_ground_state": ["The learned potential PET-OMat, first guess at the structure, which DFT may not use (8 atoms): 7 s on 4 vCPUs (AMD EPYC).", "r²SCAN single point, 5 runs (8 atoms): from 15 s (294 k-points, light settings) to 35 s (800 k-points) on 4 vCPUs (Intel Xeon), summing to 2.0 min.", "r²SCAN relaxation (8 atoms, 320 k-points, 5 steps): 12 s on 16 vCPUs (Intel Xeon).", "r²SCAN single point with band energies (8 atoms, 392 k-points, bands at 330 k-points): 12 s on 16 vCPUs (Intel Xeon).", "r²SCAN single point with density of states (8 atoms, 160 k-points, 1,280-point k-mesh for the density of states): 35 s on 4 vCPUs (Intel Xeon).", "r²SCAN+SOC single point with density of states (8 atoms, 160 k-points, 1,280-point k-mesh for the density of states): 46 s on 16 vCPUs (Intel Xeon).", "Together these used 29 vCPU-minutes."]}}